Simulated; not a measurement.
{"formula": "SrAs2O6", "space_group": "P-31m", "property": "doping limits", "method": {"name": "r²SCAN supercells of the charged native defects, at one k-point, corrected for their size, and set against HSE06's band edges", "program": "VASP 6.6.1, with our DFT code for the band edges and the permittivity, and pydefect 0.10.1 for the correction", "known_error": "Where two crystals' limits differed by 0.75 eV or more, the one with the lower value had reached the higher measured carrier density in 26 of 26 p-type pairs, mostly against three oxides, and 36 of 47 n-type ones, and in wide gaps the limits can be too hopeful by 0.7 eV or more."}, "notes": ["The limits are from vacancies of Sr, As and O; interstitial Sr, As and O; the antisites O on Sr, O on As, Sr on O, As on O and As on Sr. Net charges are in brackets, with any spin. With its electrons paired, each is taken at its usual charges, or, if it has none, at growing charges of both signs, up to one that is too great for it, and beyond 4 only as far as its ions' full charges lead. Unpaired electrons are tried where one of those states has a level for them. A listed state needn't be the defect's stable one anywhere in the gap, and at a high charge may include carriers that the host traps beside it. The supercell has 72 atoms, and its images lie 9.7 Å apart. There, at one mean-value k-point, away from Γ, VASP relaxed 86 defect structures with PBEsol, and then, with r²SCAN, each defect's best at each charge that it held. A relaxation stops, often at its first step in the second functional, once it is predicted to gain under 4 meV more in the first or 8 meV in the second, and that gain is counted. One that runs out of steps may have up to 50 meV left. The size correction (after Kumagai and Oba) uses a static permittivity of 6.9 to 11.0 by axis.", "A limit is the Fermi level at which the first of these native defects costs nothing, and says nothing of whether a dopant dissolves or is shallow.", "The remaining notes are on the crystal's structure and ground state.", "The gap in r²SCAN is typically 20 to 30% too narrow, by our tests."], "caution": "Some of these results are doubtful; see the notes after them.", "values": {"host_band_gap_eV": 5.59, "p_type_limit_above_valence_band_eV": 1.55, "n_type_limit_below_conduction_band_eV": 0.85, "growth_for_these_limits": "the best for each doping"}, "structure": {"cell": {"a": 4.871, "c": 5.461}, "sites": [["Sr", "1a", 0, 0, 0], ["As", "2d", "1/3", "2/3", 0.5], ["O", "6k", 0.3829, 0, 0.31]], "relaxed_in": "r²SCAN", "starting_structure": "a calculated one from the Materials Project"}, "ground_state": {"method": "r²SCAN", "program": "our DFT code", "energy_above_hull_meV_per_atom": 0, "magnetic_order": "none"}, "notes_on_the_results": {"notes": ["Aligned by the mean electrostatic potential, HSE06's valence-band top lies 0.84 eV below r²SCAN's, and its conduction-band bottom 0.38 eV above r²SCAN's, whose gap is 4.37 eV with the supercell's settings. The chemical potentials are bounded by the crystal's competing phases, calculated in our DFT code with r²SCAN at 0 K, and by O₂ at 1000 K and 1 bar, with free energies from CODATA and the NIST-JANAF tables. Any lower form of its own formula is ignored.", "p-type limit: 1.55 eV, counted from the valence-band top into the gap. With the Fermi level there, the O vacancy (2+) costs nothing. This is in the growth that favours p-type doping most, with chemical potentials, counted from the elements at 0 K, of −6.58 eV for Sr, −2.11 eV for As and −1.10 eV for O, in equilibrium with O₂ gas at 1000 K and 1 bar and solid Sr₃(AsO₄)₂ from the Materials Project.", "In that growth, with the Fermi level at the valence-band top, the formation energies, in the order in which the donors would pin it, are −3.10 eV for the O vacancy (2+), −6.21 eV for As on O (5+), −5.91 eV for interstitial As (5+), −3.88 eV for interstitial As (4+, spin 1/2), −3.86 eV for As on O (4+, spin 1/2), −2.34 eV for interstitial As (3+), −1.19 eV for interstitial Sr (2+), −1.75 eV for As on Sr (3+, spin 1), −2.28 eV for As on Sr (4+, spin 3/2), −0.85 eV for As on Sr (2+, spin 1/2), −0.30 eV for Sr on O (4+), −0.22 eV for As on O (3+), 0.07 eV for the O vacancy (+, spin 1/2), 0.10 eV for As on Sr (+), 0.41 eV for interstitial As (2+, spin 1/2), 1.70 eV for Sr on O (3+, spin 1/2), 2.32 eV for As on O (2+, spin 1/2), 3.77 eV for O on Sr (3+, spin 1/2), 3.55 eV for O on Sr (2+), 4.40 eV for Sr on O (2+), 4.52 eV for O on Sr (+, spin 1/2), 4.95 eV for As on O (+, spin 1), 7.51 eV for Sr on O (+, spin 1/2) and 9.07 eV for O on As (+, spin 1). Where a defect costs more at a greater charge, by these energies it never takes that charge with the Fermi level in the gap. Around the O vacancy (2+), its 2 nearest As (at first 1.84 Å away) move about 0.25 Å outwards.", "n-type limit: 0.85 eV, counted from the conduction-band bottom into the gap. With the Fermi level there, the Sr vacancy (2−) costs nothing. This is in the growth that favours n-type doping most, with chemical potentials, counted from the elements at 0 K, of −5.98 eV for Sr, −0.62 eV for As and −1.69 eV for O, in equilibrium with solid Sr₃(AsO₄)₂ from the Materials Project and solid As₂O₃ from the Materials Project.", "In that growth, with the Fermi level at the conduction-band bottom, the formation energies, in the order in which the acceptors would pin it, are −1.71 eV for the Sr vacancy (2−), 1.87 eV for the As vacancy (5−), 1.05 eV for interstitial O (2−), 2.44 eV for the As vacancy (4−, spin 1/2), 3.58 eV for O on As (5−), 3.71 eV for O on Sr (4−), 4.23 eV for O on As (4−, spin 1/2), 3.21 eV for O on Sr (3−, spin 1/2), 3.21 eV for O on Sr (2−), 5.11 eV for O on As (3−), 3.39 eV for the Sr vacancy (−, spin 1/2), 6.81 eV for O on As (2−, spin 1/2), 3.51 eV for interstitial O (−, spin 1/2), 3.60 eV for As on O (−), 4.28 eV for O on Sr (−, spin 1/2) and 9.40 eV for O on As (−). Where a defect costs more at a greater charge, by these energies it never takes that charge with the Fermi level in the gap. For a lower form of O on Sr (4−) there is only a rough estimate from PBEsol, by which it would pin the Fermi level later. Around the Sr vacancy (2−), its 6 nearest O (at first 2.52 Å away) move by under 0.05 Å on average.", "HSE06 often falls short in a gap this wide. DD-RSH-CAM, a hybrid whose exact exchange follows the crystal's screening in r²SCAN, puts the band edges 7.6 eV apart, by our DFT code and without spin–orbit coupling. In oxides that is often 0.5 eV or more too wide. With its edges in place of HSE06's, the same defects would give a p-type limit of 2.94 eV and an n-type limit of 1.48 eV. In our tests on four oxides and nitrides, published n-type limits lay within about 0.2 eV of DD-RSH-CAM's, and three p-type ones between the two hybrids'.", "O on Sr (4+), O on As (3+), O on As (2+), As on O (7+) and As on O (6+) are left out, since each doesn't hold that charge here, and takes electrons from the valence band or from distant atoms. O on As (7−), O on As (6−), Sr on O (2−), Sr on O (−), As on O (3−) and As on O (2−) are left out, since each doesn't hold that charge here, and gives electrons to the conduction band or to distant atoms. Whether a defect holds a charge was tested only in PBEsol or r²SCAN, so a state that is left out might be held with the Fermi level between r²SCAN's band edge and HSE06's. A hole or an electron in a wide orbital that is made of a band's own states is taken to move with that band's edge from r²SCAN to HSE06. The formation energies above include that change, which is 0.84 eV for O on Sr (3+, spin 1/2) and 0.84 eV for the Sr vacancy (−, spin 1/2).", "Another form of this crystal is 1 meV per atom lower, so this one may be unstable to a distortion that this supercell can't hold."]}, "run_times": {"this_property": ["Our DFT code, r²SCAN single point (9 atoms, 96 k-points): 3 s on 4 vCPUs (AMD EPYC 9R45).", "Our DFT code, HSE06 single point with band energies (9 atoms, 4×4×4 k-mesh, bands at 5 k-points): 32 s on 16 vCPUs (Intel Xeon).", "Our DFT code, r²SCAN single point with band energies (9 atoms, 6×6×6 k-mesh, bands at 4 k-points): 6 s on 4 vCPUs (Intel Xeon).", "Our DFT code, r²SCAN DFPT Γ-point phonons, permittivity and Born charges with their ground state (9 atoms, 96 k-points, further k-points of its own for the field's response): 12 s on 16 vCPUs (AMD EPYC).", "pydefect, finite-size charge corrections, 132 runs: 1 to 4 s each on 4 vCPUs, summing to 4.8 min.", "Our DFT code, r²SCAN DFPT permittivity and Born charges with their ground state (9 atoms, 96 k-points, further k-points of its own for the field's response): 14 s on 4 vCPUs (AMD EPYC).", "Our DFT code, RPA@r²SCAN dielectric matrix at one q-point with its ground state (9 atoms, 2×2×2 k-mesh, 1,007 empty bands, 150 eV screening cutoff): 13 s on 16 vCPUs (Intel Xeon).", "Our DFT code, DD-RSH-CAM single point (9 atoms, 4×4×4 k-mesh): 14 s on 16 vCPUs (Intel Xeon).", "Our DFT code, DD-RSH-CAM's screened stand-in single point with band energies (9 atoms, 4×4×4 k-mesh, bands at 5 k-points): 32 s on 16 vCPUs (Intel Xeon).", "Its runs, timed or not, include those on the perfect crystal, and any on an element, but not those behind its hull of competing phases."]}}